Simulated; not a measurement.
{"formula": "AlSnSe2", "space_group": "I4/mcm", "property": "plasma frequency and Fermi velocity", "method": {"name": "r²SCAN+rVV10", "program": "Our DFT code and BoltzTraP2 26.3.1", "known_error": "In our tests on 28 metals, its plasma frequencies missed the measured ones by 13% in the median and were mostly too high, most of all in the magnets Fe and FeSn, at 1.7 and 2.6 times the measured."}, "notes": ["BoltzTraP2 interpolated the bands from 726 irreducible k-points. The sums over the Fermi surface are at 300 K, without spin–orbit coupling. The plasma frequency is Drude's, unscreened. All electrons are taken to have one mean free path λ, which isn't calculated. Correlations that make electrons heavier are left out."], "structure": {"cell": {"a": 8.138, "c": 6.295}, "sites": [["Al", "4b", 0, 0.5, 0.25], ["Sn", "4c", 0, 0, 0], ["Se", "8h", 0.1591, 0.6591, 0]], "relaxed_in": "r²SCAN+rVV10", "starting_structure": "a calculated one from the Alexandria database"}, "values": {"plasma_frequency_eV": 3.61, "rms_fermi_velocity_1e5_m_per_s": 6.66, "resistivity_times_mean_free_path_1e-16_ohm_m2": 29.1, "lowest_plasma_frequency_eV": 2.34, "highest_plasma_frequency_eV": 5.31, "resistivity_times_mean_free_path_along_best_axis_1e-16_ohm_m2": 17.2, "resistivity_times_mean_free_path_along_worst_axis_1e-16_ohm_m2": 44.3}, "ground_state": {"method": "r²SCAN+rVV10", "program": "our DFT code", "energy_above_hull_meV_per_atom": 75, "magnetic_order": "none"}, "repeats": [{"of": "a sum over the Fermi surface", "report": ["Fermi surface at 300 K, on the structure that our DFT code relaxed, by BoltzTraP2 on VASP's bands in r²SCAN+rVV10 without spin–orbit coupling.", "The plasma frequency is 2.33 eV in the ab plane and 5.32 along c, with a root mean square of 3.61. The root-mean-square velocity is 6.67 × 10⁵ m/s. On its own k-mesh and at 300 K, this sum has 0.29 states per eV and atom at the Fermi level.", "With one mean free path for all electrons, the resistivity times that path is 44.6 × 10⁻¹⁶ Ω m² in the ab plane and 17.2 along c, with a harmonic mean of 29.1.", "Each run chooses its own uniform k-mesh, which here has 9,261 points, so part of any difference from another run may be the mesh's."], "run_times": {"this_calculation": ["BoltzTraP2, band interpolation and Boltzmann transport, 3 runs (8 atoms, 3 bands): from 6 s (42 irreducible k-points) to 13 s (726 irreducible k-points) on 4 vCPUs, summing to 26 s."]}}], "notes_on_the_results": {"notes": ["The plasma frequency is 2.34 eV in the ab plane and 5.31 along c, with a root mean square of 3.61. On their own k-mesh, these sums have 0.29 states per eV and atom at the Fermi level.", "The resistivity times λ is 44.3 × 10⁻¹⁶ Ω m² in the ab plane and 17.2 along c, with a harmonic mean of 29.1."]}, "run_times": {"this_property": ["Our DFT code, r²SCAN+rVV10 single point with band energies (8 atoms, 256 k-points, bands at 42 k-points): 12 s on 4 vCPUs (AMD EPYC).", "Our DFT code, r²SCAN+rVV10 single point with band energies, 4 runs (8 atoms, 256 k-points): from 9 s (bands at 126 k-points) to 18 s (bands at 726 k-points) on 16 vCPUs (AMD EPYC), summing to 57 s.", "BoltzTraP2, band interpolation and Boltzmann transport, 3 runs (8 atoms, 3 bands): from 5 s (42 irreducible k-points) to 8 s (726 irreducible k-points) on 4 vCPUs (Intel Xeon), summing to 18 s.", "Together these used 17 vCPU-minutes."]}}